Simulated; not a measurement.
{"formula": "RbKNaAs", "space_group": "P-3m1", "property": "relaxed structure and formation energy", "method": {"name": "r²SCAN+rVV10", "program": "dft"}, "notes": ["A learned potential took the relaxation's first steps, and DFT finished it. No distortion of lower symmetry was looked for, except any that an order of spins or orbitals brings, so the crystal may be unstable against one.", "The hull is built from a list of measured and predicted phases of these elements, in the same method. Most of those were relaxed by a learned potential and then loosely by DFT, which in a few left the potential's cell as it was.", "The formation energy is relative to bcc Rb, bcc K, bcc Na and grey As.", "Our list of phases has no other structure of this formula, so none was compared."], "caution": "Some of these results are doubtful; see the notes after them.", "structure": {"cell": {"a": 5.343, "c": 10.786}, "sites": [["Rb", "2d", "1/3", "2/3", 0.0894], ["K", "2d", "1/3", "2/3", 0.4174], ["Na", "2c", 0, 0, 0.2652], ["As", "2d", "1/3", "2/3", 0.7399]], "relaxed_in": "r²SCAN+rVV10", "before_relaxation": {"source": "a calculated one from the Open Quantum Materials Database", "space_group": "P-3m1", "cell": {"a": 5.372, "c": 11.041}, "sites": [["Rb", "2d", "1/3", "2/3", 0.0932], ["K", "2d", "1/3", "2/3", 0.4186], ["Na", "2c", 0, 0, 0.2652], ["As", "2d", "1/3", "2/3", 0.7391]]}}, "values": {"formation_energy_eV_per_atom": -0.497, "energy_above_hull_meV_per_atom": 0, "cohesive_energy_eV_per_atom": 1.98, "band_gap_eV": 0.56, "gap_is_direct": true, "least_direct_gap_eV": 0.56, "density_g_per_cm3": 2.77, "volume_Å3_per_atom": 33.34, "magnetic_order": "none", "dimensions_of_bonding": 3, "is_polar": false, "nearest_neighbours_Å": {"Na–As": 3.09, "K–As": 3.48, "Rb–K": 3.54}, "neighbours": {"Rb": "1 K at 3.54 Å, 4 As (3 at 3.59 and 1 at 3.77 Å), 3 Na at 3.62 Å and 3 Rb at 3.64 Å", "K": "4 As (1 at 3.48 and 3 at 3.52 Å), 3 Na at 3.49 Å and 1 Rb at 3.54 Å [KAs₄ tetrahedron, angles 99 to 119°]", "Na": "3 As at 3.09 Å, 3 K at 3.49 Å and 3 Rb at 3.62 Å", "As": "3 Na at 3.09 Å, 4 K (1 at 3.48 and 3 at 3.52 Å) and 4 Rb (3 at 3.59 and 1 at 3.77 Å)"}, "shortest_distances_of_other_pairs_Å": {"K–K": 3.56}, "lowest_mixture_of_other_formulas": [{"formula": "K2NaAs", "space_group": "P6_3/mmc", "share_of_atoms": 0.5, "formation_energy_eV_per_atom": -0.517, "structure_is_from": "the Materials Project"}, {"formula": "Rb2NaAs", "space_group": "P6_3/mmc", "share_of_atoms": 0.5, "formation_energy_eV_per_atom": -0.477, "structure_is_by_analogy": true}], "energy_above_that_mixture_meV_per_atom": 0}, "notes_on_the_results": {"notes": ["With a gap as narrow as this crystal's, r²SCAN+rVV10 can put the wrong valley lowest, as it does in Ge.", "Through its 3 As, Na shares corners with 6 Na (Na–As–Na 120°). That count leaves out Rb and K.", "The relaxed crystal is itself among the listed phases, one from OQMD.", "No moments survive from a start with parallel spins.", "The band gap is direct, at Γ.", "At its size, the gap in r²SCAN+rVV10 is typically 20 to 40% too narrow, by our tests, and can be under half the real one."], "on_the_method": {"known_error": "On compounds with a large volume per atom in our tests, it missed measured formation enthalpies by 0.06 eV per atom and volumes by 1.7% on average. Its competing phases and elements may have used any of our builds. Put on one zero, their energies agreed within 0.13 meV per atom in nine of ten, but about one magnetic run in fifty ended in another state."}}, "run_times": {"relaxation_and_ground_state": ["The learned potential PET-MAD, first guess at the structure, which DFT may not use (8 atoms): 11 s on 4 vCPUs (AMD EPYC).", "r²SCAN+rVV10 single point, 2 runs (8 atoms): 6 s (196 k-points) and 29 s (75 k-points, spin-polarised) on 4 vCPUs.", "r²SCAN+rVV10 relaxation (8 atoms, 72 k-points, 5 steps): 9 s on 4 vCPUs (AMD EPYC).", "r²SCAN+rVV10 single point with band energies (8 atoms, 108 k-points, bands at 81 k-points): 12 s on 16 vCPUs (Intel Xeon).", "r²SCAN+rVV10 single point with band energies (8 atoms, 108 k-points, bands at 4 k-points): 7 s on 4 vCPUs (AMD EPYC).", "Together these used 7.3 vCPU-minutes."]}}